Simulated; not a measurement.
{"formula": "Na3CeHo2S6", "space_group": "C2/m", "property": "refractive index and optical absorption", "method": {"name": "r²SCAN by independent particles, moved to HSE06's gap, without excitons, local fields, phonons or spin–orbit coupling", "program": "our DFT code", "known_error": "We have no test on magnets or with 4f electrons held in the core, and in our tests on 54 other crystals with direct gaps over 1.2 eV, it missed the refractive index measured below the gap by 3% on average."}, "notes": ["Spin–orbit coupling, which is left out, splits a partly filled f shell, and may change the gap and this spectrum markedly.", "The onsets share the error of HSE06's gap. We have no test on such magnets, and in our tests on 44 magnetic insulators of 3d metals HSE06 missed the measured gap by 0.7 eV on average.", "The remaining notes are on the crystal's structure and ground state.", "Ho is calculated as trivalent, with its 4f electrons held in the core, so their moment and levels are left out. Its PAW file is pslibrary's, regenerated with an added f projector that was set by agreement with VASP.", "r²SCAN leaves the 4f electron of trivalent Ce at the Fermi level, which can make an insulator a metal. A partly filled 4f shell has several states in r²SCAN, and a calculation can end in one that is up to 0.1 eV per atom above the lowest.", "r²SCAN can choose the wrong magnetic order, or give one to a crystal that really has none."], "caution": "Some of these results are doubtful; see the notes after them.", "values": {"refractive_index_at_long_wavelengths": 2.06, "electronic_permittivity": 4.23, "refractive_index_at_589_nm": 2.11, "refractive_index_at_589_nm_by_polarisation": {"perpendicular to the ab plane": 2.04, "along a": 2.15, "along b": 2.15}, "birefringence_at_long_wavelengths": 0.099, "birefringence_at_589_nm": 0.114, "abbe_number": 25, "onset_of_direct_absorption_at_1_per_μm_eV": 3.06, "onset_above_band_gap_eV": 0.12, "onset_of_direct_absorption_at_10_per_μm_eV": 5.53, "direct_absorption_at_589_nm_per_μm": 0, "efficiency_of_an_ideal_solar_cell_0.5_μm_thick_by_direct_absorption_percent": 2.9}, "structure": {"cell": {"a": 6.968, "b": 12.071, "c": 7.014, "beta": 109.37}, "sites": [["Na", "2a", 0, 0, 0], ["Na", "4g", 0, 0.3338, 0], ["Ce", "2d", 0, 0.5, 0.5], ["Ho", "4h", 0, 0.1668, 0.5], ["S", "4i", 0.2321, 0, 0.7302], ["S", "8j", 0.2488, 0.3277, 0.729]], "relaxed_in": "r²SCAN", "starting_structure": "a calculated one from the Alexandria database"}, "ground_state": {"method": "r²SCAN", "program": "our DFT code", "energy_above_hull_meV_per_atom": 6, "magnetic_order_without_the_4f_moments_of_Ho": "antiferromagnetic"}, "notes_on_the_results": {"notes": ["Every transition is moved up by 2.09 eV, which makes the least direct gap 2.94 eV, as in HSE06. That is also its band gap.", "The transition across r²SCAN's least direct gap is weak: its Kane energy 2|p|²/m is 0.01 eV, as a mean over polarisations. The first transition at that point whose mean Kane energy is 1 eV or more lies 2.63 eV higher.", "Some polarisation reaches 1 per μm at 3.02 eV, but from 4.05 to 5.26 eV none does, and only at 5.33 eV do they all. The first polarisation lies along b and the last at 32° from c, 90° apart. In between, the strongest absorption falls back to 0.15 per μm, at 4.48 eV.", "Up to 10 eV, the mean ε₂, smoothed by 0.1 eV, has peaks of 0.22 at 3.1 eV, 6.9 at 6.2 eV and 9.2 at 8.9 eV.", "Sunlight (AM1.5G) offers 2.2 mA/cm² above the band gap of 2.94 eV, of which a film 500 nm thick on a mirror, with no reflection at its front, absorbs 1.2. With only the radiative loss of a perfect absorber with that gap, a film's efficiency would be 2.9%. That is as uncertain as the absorption near the edge.", "The shift exceeds the gap that it corrects, so the strength of the absorption near the edge is uncertain. Where that absorption is strong, the index is uncertain too, even at long wavelengths. In a magnet one shift for all transitions is crude, and those within an ion's own shell, which colour many such crystals, are missing. The 4f electrons of Ho are held in the core, so every transition from or to them is missing, and the real crystal can absorb light below these onsets. r²SCAN misplaces the f levels of Ce, so the transitions from or to them are unreliable.", "A weaker band lies below the main absorption, and the onset at 1 per μm may be either's.", "The remaining notes are on the crystal's structure and ground state.", "Beside the open 4f shell of trivalent Ce, the gap in r²SCAN usually opens at the 4f levels, and one of this size was typically a third of HSE06's in our tests."]}, "run_times": {"this_property": ["Our DFT code, HSE06 single point with band energies (24 atoms, 12 k-points, bands at 4 k-points, spin-polarised): 5.8 min on 16 vCPUs (AMD EPYC).", "Our DFT code, r²SCAN single point with independent-particle optics, 2 runs (24 atoms, 80 k-points, spin-polarised): 28 s (1 k-point for the optics, 79 empty bands) and 19 min (147 empty bands, k·p interpolation between the k-points) on 16 vCPUs (AMD EPYC).", "Together these used 6.6 vCPU-hours."]}}